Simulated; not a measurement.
{"formula": "Li4InAsO6", "space_group": "C2", "property": "point defect", "of": {"defect": "In on As's site"}, "method": {"name": "HSE06 supercell at one k-point, with the atoms held where r²SCAN left them after a search in PBEsol, and corrected for its size", "program": "VASP 6.6.1, with our DFT code for the band gap and the permittivities, and pydefect 0.10.1 for the correction", "known_error": "This sort of defect wasn't checked systematically, but donors' levels deeper than 0.1 eV were 0.3 eV from measured ones on average, and anion vacancies' 0.5 eV; it binds localised holes less deeply than our study in r²SCAN, by up to 2 eV in the widest gaps."}, "notes": ["Charges from +2 to −2 were calculated, in a supercell of 96 atoms whose images lie 10.2 Å apart. There, at one mean-value k-point, away from Γ, VASP relaxed 20 defect structures with PBEsol, and then, with r²SCAN, the best at each charge that the defect held. A relaxation stops, often at its first step in the second functional, once it is predicted to gain under 4 meV more in the first or 8 meV in the second, and that gain is counted. One that runs out of steps may have up to 50 meV left. The size correction (after Kumagai and Oba) uses a static permittivity of 12.1 to 18.3 by axis.", "VASP then ran HSE06 on six of the defect's structures and on the perfect cell, with the atoms held. Those are the states that were stable in r²SCAN or might become so, and the hybrid hasn't tested any other charge. The valence-band top is the perfect cell's highest level, moved by r²SCAN's step from its k-point to the true top, and the gap of 4.9 eV is HSE06's by our DFT code.", "This In has no valence electron left to give once the defect's charge is −2, so at +2 the further holes are on the host's atoms. Only the nearest neighbours are listed, so longer bonds may be left out.", "The remaining notes are on the crystal's structure and ground state.", "The gap in r²SCAN is typically 20 to 30% too narrow, by our tests."], "caution": "Some of these results are doubtful; see the notes after them.", "values": {"host_band_gap_eV": 4.89, "stable_charges": null, "transition_levels": [{"charges": "+2/+1", "above_valence_band_eV": 0.95, "below_conduction_band_eV": 3.95}, {"charges": "+1/-2", "above_valence_band_eV": 1.03, "below_conduction_band_eV": 3.86}]}, "structure": {"cell": {"a": 5.172, "b": 9.079, "c": 5.083, "beta": 109.05}, "sites": [["Li", "2a", 0, 0, 0], ["Li", "2a", 0, 0.2927, 0], ["Li", "2a", 0, 0.6666, 0], ["Li", "2b", 0, 0.819, 0.5], ["In", "2b", 0, 0.4836, 0.5], ["As", "2b", 0, 0.152, 0.5], ["O", "4c", 0.218, 0.0094, 0.729], ["O", "4c", 0.2222, 0.1524, 0.2791], ["O", "4c", 0.2166, 0.2977, 0.7289]], "relaxed_in": "r²SCAN", "starting_structure": "a calculated one from the Open Quantum Materials Database"}, "ground_state": {"method": "r²SCAN", "program": "our DFT code", "energy_above_hull_meV_per_atom": 89, "magnetic_order": "none"}, "notes_on_the_results": {"notes": ["The study in r²SCAN has these doubts. A separate search, for the crystal's doping limits, found this defect lower, with a formation energy at the valence-band top of 13.70 eV at a charge of −4. So which charges are stable isn't settled, nor is any level or energy that this undercuts. By this method a hole also traps itself in the perfect crystal, by 0.71 eV, so no more than the rest of its depth binds it to the defect. The hybrid ran only on its structures, so a level beside a charge of −4 isn't settled here either.", "As the Fermi level rises through the gap, the defect's charge seems to go from +2 to +1, then −2. (+2/+1) lies 0.95 eV above the valence-band top and 3.95 eV below the conduction-band bottom. (+1/−2) lies 1.03 eV above the valence-band top and 3.86 eV below the conduction-band bottom. It takes more than one electron at once, but there the charge 0 lies 0.02 eV higher and −1 lies 0.03 eV higher, so near that a negative U isn't shown.", "Counting from the valence-band top, the study from r²SCAN's energies, in the same gap, has (+2/−1) unsettled at 0.74 eV; (−1/−2) at 1.60 eV. That study's energy at a charge of −1 isn't plain r²SCAN's, whose self-interaction tends to spread a carrier. The trapped hole's energy is taken from its orbital, as calculated in the same structure without that carrier.", "At a charge of −2, it has 6 O at 2.11 to 2.18 Å, where As had 6 O at 1.86 Å. At a charge of +1, with one unpaired electron and 81% of the atoms' spin on two O, it has 5 O at 2.06 to 2.22 Å, where As had 6 O at 1.86 Å (of which 1 O is now 2.60 Å away), and one O atom has moved 1.8 Å off its site, and two O have formed a bond of 1.39 Å. At a charge of +2, it has 6 O at 2.05 to 2.49 Å, where As had 6 O at 1.86 Å, and one O atom has moved 1.8 Å off its site, and two O have formed a bond of 1.47 Å.", "At a charge of +1, HSE06 leaves a force of 1.8 eV/Å, net of any in the perfect cell, on an atom, so that state might gain up to some tenths of an eV by relaxing. With self-interaction taken out, the study in r²SCAN traps a hole 1.60 eV from the valence-band top, at a charge of −1. Methods can differ by half an eV or more on such a carrier, even on one structure.", "In the study in r²SCAN, the last hole at a charge of +2 is bound hardly more deeply, if at all, than one that traps itself in the perfect crystal, which gains 0.71 eV with its self-interaction avoided. So it may belong or pass to the host, and that charge may not be stable. HSE06 often makes so wide a gap too narrow, by a few tenths of an eV or, in the widest, by over 2 eV, so levels may lie further from one edge or both than is given, and one just inside the true gap may be missed."]}, "run_times": {"this_property": ["Our DFT code, r²SCAN single point (12 atoms, 100 k-points): 17 s on 4 vCPUs (Intel Xeon).", "Our DFT code, HSE06 single point with band energies (12 atoms, 48 k-points, bands at 1 k-point): 2.2 min on 16 vCPUs (Intel Xeon).", "Our DFT code, r²SCAN single point with band energies (12 atoms, 192 k-points, bands at 4 k-points): 28 s on 4 vCPUs (Intel Xeon).", "Our DFT code, r²SCAN DFPT Γ-point phonons, permittivity and Born charges with their ground state (12 atoms, 100 k-points, further k-points of its own for the field's response): 37 s on 16 vCPUs (Intel Xeon).", "pydefect, finite-size charge corrections, 31 runs: 1 to 7 s each on 4 vCPUs (AMD EPYC), summing to 80 s.", "Its runs, timed or not, include those on the perfect crystal, and the semilocal search for the defect's structures."]}}